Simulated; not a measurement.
{"formula": "NaAg5F8", "space_group": "C2", "property": "relaxed structure and formation energy", "method": {"name": "r²SCAN", "program": "dft", "known_error": "On oxides and halides in our tests, it missed measured formation enthalpies by 0.07 eV per atom and volumes by 1% on average. Its competing phases and elements may have used any of our builds. Put on one zero, their energies agreed within 0.13 meV per atom in nine of ten, but about one magnetic run in fifty ended in another state."}, "notes": ["The hull is built from a list of measured and predicted phases of these elements, in the same method. Most of those were relaxed by a learned potential and then loosely by DFT, which in a few left the potential's cell as it was.", "In our tests the cohesive energies of 22 transition metals missed by 0.4 eV per atom on average, and a compound carries its elements' errors in proportion.", "A label such as Ag1 counts that element's sites, in the structure's order.", "The formation energy is relative to bcc Na, fcc Ag and F₂ molecules.", "r²SCAN can choose the wrong magnetic order, or give one to a crystal that really has none."], "caution": "Some of these results are doubtful; see the notes after them.", "values": {"formation_energy_eV_per_atom": -1.487, "energy_above_hull_meV_per_atom": 12, "cohesive_energy_eV_per_atom": 3.09, "band_gap_eV": 0.48, "gap_is_direct": false, "least_direct_gap_eV": 0.62, "density_g_per_cm3": 6.39, "volume_Å3_per_atom": 13.25, "magnetic_order": "antiferromagnetic", "kind_of_order_is_decided_in_this_method": false, "net_moment_μB_per_formula_unit": 0.0, "dimensions_of_bonding": 3, "is_polar": true, "nearest_neighbours_Å": {"Ag–F": 2.13, "Na–F": 2.31}, "neighbours": {"Na": "8 F (6 at 2.31 to 2.39 and 2 at 2.80 Å)", "Ag1": "6 F (2 at 2.32, 2 at 2.47 and 2 at 2.62 Å) and 4 Ag (2 at 3.07 and 2 at 3.16 Å) [2 more F at 2.95 Å]", "Ag2": "7 F (4 at 2.13 to 2.19 and 3 at 2.60 to 2.67 Å) [1 more F at 3.14 Å]", "Ag3": "7 F at 2.35 to 2.74 Å and 2 Ag at 3.07 and 3.16 Å [1 more F at 3.14 Å]", "F1": "4 Ag at 2.19 to 2.67 Å and 1 Na at 2.38 Å", "F2": "5 Ag (1 at 2.18 and 4 at 2.47 to 2.74 Å) and 1 Na at 2.31 Å", "F3": "5 Ag at 2.15 to 2.62 Å and 1 Na at 2.80 Å", "F4": "3 Ag (1 at 2.13, 1 at 2.35 and 1 at 2.38 Å) and 1 Na at 2.39 Å"}, "shortest_distances_of_other_pairs_Å": {"Na–Ag": 3.25}, "lowest_mixture_of_other_formulas": [{"formula": "Ag3F4", "space_group": "I-42d", "share_of_atoms": 0.75, "formation_energy_eV_per_atom": -1.241, "structure_is_by_analogy": true}, {"formula": "Na2AgF4", "space_group": "P2_1/c", "share_of_atoms": 0.25, "formation_energy_eV_per_atom": -2.275, "structure_is_from": "the Materials Project"}], "energy_above_that_mixture_meV_per_atom": 12}, "structure": {"cell": {"a": 9.962, "b": 6.89, "c": 6.957, "beta": 129.02}, "sites": [["Na", "2a", 0, 0, 0], ["Ag", "2b", 0, 0.1627, 0.5], ["Ag", "4c", 0.1368, 0.5803, 0.8944], ["Ag", "4c", 0.241, 0.8415, 0.5693], ["F", "4c", 0.0655, 0.2744, 0.8646], ["F", "4c", 0.0822, 0.8821, 0.7763], ["F", "4c", 0.1624, 0.6443, 0.219], ["F", "4c", 0.1987, 0.5282, 0.6561]], "relaxed_in": "r²SCAN", "before_relaxation": {"source": "a calculated one from the Alexandria database", "space_group": "I-4", "cell": {"a": 7.475, "c": 7.189}, "sites": [["Na", "2a", 0, 0, 0], ["Ag", "2c", 0, 0.5, 0.25], ["Ag", "8g", 0.1671, 0.2524, 0.6227], ["F", "8g", 0.0438, 0.1916, 0.3204], ["F", "8g", 0.0481, 0.2959, 0.9238]]}}, "notes_on_the_results": {"notes": ["DFT reaches this structure both by itself and after a learned potential has taken the relaxation's first steps. No distortion of lower symmetry was looked for, except any that an order of spins or orbitals brings, so the crystal may be unstable against one.", "The crystal's relaxation began in space group I-4 with 14 atoms in the primitive cell, and didn't keep that symmetry.", "Through its 8 F, Na shares faces with 6 Ag, edges with 4 Ag, and corners with 8 Ag. Through its 6 F, Ag1 shares faces with 4 Ag, edges with 2 Na and 2 Ag, and corners with 2 Na and 6 Ag (Ag–F–Ag 106 to 157°). Through its 7 F, Ag2 shares faces with 2 Na and 1 Ag, edges with 7 Ag, and corners with 1 Na and 7 Ag. Through its 7 F, Ag3 shares faces with 1 Na and 1 Ag, edges with 1 Na and 8 Ag, and corners with 2 Na and 4 Ag.", "Another structure of this formula, one from Alexandria in space group I-4, lies 13 meV per atom above the crystal.", "The magnetic order is undecided, since a start with parallel spins from this structure ends lower.", "Against the structure on which the magnetic orders were first compared, the lowest one's relaxation strains the crystal by up to 8.9% and shifts atoms by up to 0.32 Å.", "Relaxed from the crystal's structure, a start with parallel spins ends as low or lower, so the magnetic order is in doubt.", "The band gap is indirect, from Γ to the zone-boundary point k = (1, 0, 0). The least direct gap lies at a point near k = (0.34, 0.09, 0.09). Here k is in the reciprocal axes of the conventional cell.", "Without a U, the gap in r²SCAN of a compound with moments on an open d shell can be several times too narrow."]}, "run_times": {"relaxation_and_ground_state": ["The learned potential PET-MAD, first guess at the structure, which DFT may not use (14 atoms): 12 s on 4 vCPUs (AMD EPYC).", "r²SCAN single point, 10 runs (14 atoms): from 10 s (96 k-points, light settings) to 36 s (96 k-points, spin-polarised, light settings) on 4 vCPUs (Intel Xeon), summing to 4.0 min.", "r²SCAN single point, 10 runs (spin-polarised): from 13 s to 79 s (both of those: 14 atoms, 500 k-points) on 16 vCPUs, summing to 4.0 min.", "r²SCAN relaxation, 4 runs (14 atoms, spin-polarised): from 29 s (72 k-points, 6 steps) to 3.0 min (500 k-points, 14 steps) on 16 vCPUs (Intel Xeon), summing to 4.8 min.", "r²SCAN single point with band energies, 2 runs (14 atoms, 500 k-points, spin-polarised): 1.8 min (bands at 74 k-points) and 2.5 min (bands at 373 k-points) on 16 vCPUs.", "Together these used 3.8 vCPU-hours."]}}